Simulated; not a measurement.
{"formula": "LaRu2Ga2", "space_group": "I4/mmm", "property": "Bader charges", "method": {"name": "r²SCAN, with Bader's analysis of the density", "program": "our DFT code", "known_error": "In our tests on over 100 crystals, our DFT code's and VASP's mean charges of an element differed by 0.01 e in the median, and by about 0.3 e at most, in perchlorates, where our DFT code's match a calculation with all the electrons."}, "notes": ["A Bader charge is not an oxidation state: in a salt it's usually smaller, and in an alloy it also counts how the atoms share the space.", "Our own script averages the atoms' charges, and gives any maximum of the density on a bond between two like atoms of a non-metal or metalloid to those atoms.", "Electrons between the atoms, as in an electride, count as an atom's unless the density has a maximum there."], "values": {"mean_charges_e": {"La": 1.56, "Ru": -0.77, "Ga": -0.01}, "mean_basin_volumes_Å3": {"La": 21.2, "Ru": 20.5, "Ga": 15.9}}, "structure": {"cell": {"a": 4.463, "c": 9.449}, "sites": [["La", "2a", 0, 0, 0], ["Ru", "4d", 0, 0.5, 0.25], ["Ga", "4e", 0, 0, 0.361]], "relaxed_in": "r²SCAN", "starting_structure": "a calculated one from the Open Quantum Materials Database"}, "ground_state": {"method": "r²SCAN", "program": "our DFT code", "energy_above_hull_meV_per_atom": 33, "magnetic_order": "none"}, "run_times": {"this_property": ["Our DFT code, r²SCAN single point with Bader charges (5 atoms, 972 k-points): 15 s on 4 vCPUs (AMD EPYC)."]}}